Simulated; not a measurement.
{"formula": "InAlN2", "space_group": "Pna2_1", "property": "band gap's change with temperature", "method": {"name": "the non-adiabatic theory of Allen, Heine and Cardona, with r²SCAN's electrons and harmonic phonons from displaced atoms in a supercell, and a learned potential's thermal expansion", "program": "VASP 6.6.1, with our DFT code for the Born charges, the electronic permittivity and the expansion's effect on the gap; UPET 0.3.1 for the learned potentials; phonopy 4.13.0 to test the phonons; and our own scripts for the force constants, the longest polar waves, Fröhlich's estimate and the expansion", "known_error": "In our tests on tetrahedral group IV, III–V and II–VI semiconductors, 12 slopes near 300 K were typically 12% off measurement, mostly too gentle, and 15 zero-point shifts 40% off (most against the values in Miglio et al., arXiv:2011.12765), mostly too large in size, but other crystals may err far more: in LiH the method missed nearly all of the gap's measured fall from 0 to 300 K."}, "notes": ["Each shift, and each change of the cell, is from the static crystal, whose atoms are at rest. A band edge's shift is positive upward in energy. The edges' wave vectors are the ground state's, and a real or warm crystal may order its valleys otherwise. Excitons, spin–orbit coupling and the phonons' anharmonicity are left out.", "The thermal expansion is by the quasi-harmonic approximation to first order, in the learned potential PET-OMAD, on a structure that the potential relaxed and DFT didn't. Its strains are put on the cell that is given, and DFT gives their effect on the gap.", "Such potentials' expansions are typically 10 to 20% off measurement, and sometimes far more, and they often err on which axis expands more.", "The phonons were calculated in one supercell, of 64 atoms and with one wave vector for its electrons, and interpolated to a mesh of 14×12×14, with a correction for longer polar waves.", "A broadening of the levels by 20 meV leaves the polar phonons' part of the slope unsure by about 20%, and usually too steep.", "The interpolation has the atoms' dipoles but not their quadrupoles, which overstates the piezoelectric coupling to sound, and can steepen the gap's fall by a few hundredths of a meV/K.", "Fröhlich's binding, αħω, is what the field of the polar phonons alone would give a carrier at its band edge, and is only for comparison. Its mass is the square of the mean of √m over directions and over the edge's bands, a polar phonon's energy from the edge.", "The gap at 300 K is the ground state's gap plus the shift, so it has that gap's error.", "The remaining notes are on the crystal's structure and ground state.", "The gap in r²SCAN is typically 20 to 30% too narrow, by our tests."], "structure": {"cell": {"a": 5.714, "b": 6.646, "c": 5.359}, "sites": [["In", "4a", 0.0908, 0.1235, 0], ["Al", "4a", 0.0761, 0.6256, 0.0028], ["N", "4a", 0.0596, 0.6032, 0.3545], ["N", "4a", 0.1042, 0.147, 0.4061]], "relaxed_in": "r²SCAN", "starting_structure": "a calculated one from the Materials Project"}, "values": {"slope_at_300_K_meV_per_K": -0.39, "zero_point_shift_meV": -243, "shift_at_300_K_meV": -304, "change_from_0_to_300_K_meV": -61, "band_gap_at_300_K_in_r²SCAN_eV": 1.74, "by_vibrations_at_a_fixed_lattice": {"slope_at_300_K_meV_per_K": -0.34, "zero_point_shift_meV": -208, "shift_at_300_K_meV": -263}, "by_thermal_expansion": {"slope_at_300_K_meV_per_K": -0.05, "zero_point_shift_meV": -36, "shift_at_300_K_meV": -41}, "valence_edge_at_a_fixed_lattice": {"at": "Γ", "slope_at_300_K_meV_per_K": 0.21, "zero_point_shift_meV": 133, "shift_at_300_K_meV": 167}, "conduction_edge_at_a_fixed_lattice": {"at": "Γ", "slope_at_300_K_meV_per_K": -0.13, "zero_point_shift_meV": -75, "shift_at_300_K_meV": -96}, "frohlich_coupling": {"hole": 1.4, "electron": 0.51}, "frohlich_binding_meV": {"hole": 121, "electron": 43}, "frohlich_mass_m_e": {"hole": 1.8, "electron": 0.22}, "mean_electronic_permittivity": 5.5, "mean_static_permittivity": 10.2, "mean_polar_phonon_meV": 83, "mean_phonon_meV": 54, "rms_displacement_along_one_axis_pm": {"N": {"0 K": 5.0, "300 K": 6.5}, "Al": {"0 K": 4.2, "300 K": 5.9}, "In": {"0 K": 3.3, "300 K": 6.4}}, "volume_change_in_a_learned_potential_percent": {"0 K": 0.69, "300 K": 0.8}, "axes_change_at_300_K_in_a_learned_potential_percent": {"a": 0.22, "b": 0.3, "c": 0.27}}, "measured": ["Measured on Al0.5In0.5N (alloy, wurtzite, P63mc): optical gap 2.56 eV (film, sputtered on sapphire, degenerate n-type 10^20-10^21 cm-3, Burstein-Moss shifted)."], "ground_state": {"method": "r²SCAN", "program": "our DFT code", "energy_above_hull_meV_per_atom": 14, "band_gap_eV": 2.04, "magnetic_order": "none"}, "notes_on_the_results": {"notes": ["A second learned potential, PET-MAD, gives its own expansion, likewise of a structure that it relaxed, which moves the gap by −37 meV at 0 K and −44 meV at 300 K, with a slope of −0.057 meV/K.", "Halving that mesh moves the shifts at 0 and 300 K by 15 and 11 meV, and the slope by 0.03 meV/K.", "In VASP's runs for the vibrations, the gap between the wave vectors of the ground state's edges is 2.06 eV before any shift."]}, "run_times": {"this_property": ["Our DFT code, r²SCAN single point, 8 runs (16 atoms): from 13 s (72 k-points) to 23 s (200 k-points) on 4 vCPUs (AMD EPYC), summing to 2.7 min.", "Our DFT code, r²SCAN DFPT permittivity and Born charges with their ground state (16 atoms, 72 k-points, further k-points of its own for the field's response): 30 s on 16 vCPUs (AMD EPYC).", "The learned potential PET-OMAD, relaxation, and quasi-harmonic phonons in supercells (16-atom unit cell): 4.8 min on 4 vCPUs (AMD EPYC).", "Our DFT code, r²SCAN single point with band energies, 10 runs (16 atoms, 48 k-points): from 9 s (bands at 6 k-points) to 18 s (bands at 42 k-points) on 4 vCPUs (AMD EPYC), summing to 2.5 min.", "The learned potential PET-MAD, relaxation, and quasi-harmonic phonons in supercells (16-atom unit cell): 6.0 min on 4 vCPUs (AMD EPYC)."]}}